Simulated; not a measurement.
{"formula": "ZrGa", "space_group": "Cmcm", "property": "plasma frequency and Fermi velocity", "method": {"name": "r²SCAN", "program": "The DFT code and BoltzTraP2 26.3.1", "known_error": "In our tests on 28 metals, its plasma frequencies missed the measured ones by 13% in the median and were mostly too high, most of all in the magnets Fe and FeSn, at 1.7 and 2.6 times the measured."}, "notes": ["BoltzTraP2 interpolated the bands from 440 irreducible k-points. The sums over the Fermi surface are at 300 K, without spin–orbit coupling. The plasma frequency is Drude's, unscreened. All electrons are taken to have one mean free path λ, which isn't calculated. Correlations that make electrons heavier are left out."], "structure": {"cell": {"a": 3.942, "b": 10.215, "c": 3.822}, "sites": [["Zr", "4c", 0, 0.1428, 0.25], ["Ga", "4c", 0, 0.4192, 0.25]], "relaxed_in": "r²SCAN", "starting_structure": "a calculated one from the Alexandria database"}, "values": {"plasma_frequency_eV": 4.09, "rms_fermi_velocity_1e5_m_per_s": 4.82, "resistivity_times_mean_free_path_1e-16_ohm_m2": 14.6, "lowest_plasma_frequency_eV": 2.93, "highest_plasma_frequency_eV": 5.45, "resistivity_times_mean_free_path_along_best_axis_1e-16_ohm_m2": 7.83, "resistivity_times_mean_free_path_along_worst_axis_1e-16_ohm_m2": 32.0}, "ground_state": {"method": "r²SCAN", "program": "dft", "energy_above_hull_meV_per_atom": 0, "magnetic_order": "none"}, "notes_on_the_results": {"notes": ["The plasma frequency is 5.45 eV along c, 3.44 along b and 2.93 along a, with a root mean square of 4.09. On their own k-mesh, these sums have 0.53 states per eV and atom at the Fermi level.", "The resistivity times λ is 7.83 × 10⁻¹⁶ Ω m² along c, 21.4 along b and 32.0 along a, with a harmonic mean of 14.6."]}, "run_times": {"this_property": ["r²SCAN single point with band energies, 3 runs (4 atoms, 576 k-points): from 9 s (bands at 320 k-points) to 15 s (bands at 440 k-points) on 4 vCPUs (AMD EPYC), summing to 34 s.", "BoltzTraP2, band interpolation and Boltzmann transport, 2 runs (4 atoms): 4 s (3 bands, 168 irreducible k-points) and 4 s (4 bands, 440 irreducible k-points) on 4 vCPUs (Intel Xeon).", "Together these used 2.8 vCPU-minutes."]}}